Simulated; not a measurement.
{"formula": "Cs2SnS4", "space_group": "C2/m", "property": "spin–orbit splittings at the band edges", "method": {"name": "r²SCAN with spin–orbit coupling", "program": "dft", "known_error": "In our tests on 11 semiconductors with no atom heavier than tellurium, r²SCAN's split-off energies were typically 5% under the measured ones (in Carrier and Wei, arXiv:cond-mat/0403409), while its gaps are usually too narrow, and its spin splittings have had only one test against measurement (Sakano et al., arXiv:1205.3005)."}, "notes": ["The bands, and so the gap, were made self-consistent with spin–orbit coupling, with no atom moved.", "The crystal has an inversion, which with time reversal keeps every level twofold, so no band's spins are split.", "Coordinates of k are in the reciprocal axes of the conventional cell.", "The remaining notes are on the crystal's structure and ground state.", "The gap in r²SCAN+rVV10 is typically 20 to 30% too narrow, by our tests."], "caution": "The crystal's structure or ground state is in some doubt; see the notes after the results.", "structure": {"cell": {"a": 15.106, "b": 7.445, "c": 9.957, "beta": 122.65}, "sites": [["Cs", "4i", 0.0833, 0, 0.3486], ["Cs", "4i", 0.3375, 0, 0.2071], ["Sn", "4i", 0.339, 0, 0.7888], ["S", "4i", 0.1753, 0, 0.7605], ["S", "4i", 0.3744, 0, 0.5889], ["S", "8j", 0.0764, 0.243, 0.0248]], "relaxed_in": "r²SCAN+rVV10", "starting_structure": "a guess, made by putting other elements into another crystal's structure, and relaxing or resizing it with learned potentials"}, "values": {"r²SCAN_gap_without_the_coupling_eV": 2.35, "r²SCAN_gap_with_the_coupling_eV": 2.35, "valence_top_at": "zone-boundary point k = (1, 0, 0)", "conduction_bottom_at": "Γ", "valence_spin_splitting_meV": 0, "valence_spin_splitting_coefficient_α_eV_Å": 0, "conduction_spin_splitting_meV": 0, "conduction_spin_splitting_coefficient_α_eV_Å": 0}, "ground_state": {"method": "r²SCAN+rVV10", "program": "dft", "energy_above_hull_meV_per_atom": 18, "magnetic_order": "none"}, "notes_on_the_results": {"notes": ["Without the coupling, neither edge is a threefold level that lies clear of the other bands, so no split-off energy is given.", "The remaining notes are on the crystal's structure and ground state.", "Learned potentials relaxed some other structures of this formula and put them higher, and DFT didn't calculate them, so one may still be lower."]}, "run_times": {"this_property": ["r²SCAN single point (14 atoms, 24 k-points): 13 s on 4 vCPUs (Intel Xeon).", "r²SCAN single point (14 atoms, 96 k-points): 11 s on 16 vCPUs (Intel Xeon).", "r²SCAN single point with band energies (14 atoms, 24 k-points, bands at 64 k-points): 17 s on 16 vCPUs (Intel Xeon).", "r²SCAN single point with band energies, 2 runs (14 atoms, 24 k-points): 20 s (bands at 11 k-points) and 26 s (bands at 21 k-points) on 4 vCPUs (Intel Xeon).", "r²SCAN+SOC single point with band energies (14 atoms, 24 k-points, with a search for the band edges over many further k-points): 13 s on 16 vCPUs (AMD EPYC).", "Together these used 15 vCPU-minutes."]}}